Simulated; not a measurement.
{"formula": "Fr3Ru2O8", "space_group": "R-3m", "property": "Mössbauer parameters", "of": {"nucleus": "99Ru"}, "method": {"name": "r²SCAN", "program": "dft", "known_error": "In our tests its isomer shifts missed 11 measured ones by 0.06 mm/s on average, of a range of 1.9."}, "notes": ["The parameters are for atoms at rest. Velocities are for the γ ray of 89.4 keV. The coupling is eQVzz, for the excited level's tabulated quadrupole moment Q of +231 mb (Stone, IAEA, INDC(NDS)-0833, 2021).", "The hyperfine field rests on the calculated magnetic order, leaves out its orbital and dipolar parts, which can be as large, and isn't given as a value. In our tests on two oxides, with parallel spins, it was 0.9 and 2.9 times the measured one.", "The isomer shift is against Ru metal, from the density at the nucleus by a straight line that is fitted to the measured shifts of 11 sites. Four of those are complex ions, which we calculated in salts of our own choice. We haven't compared this nucleus's calculated couplings with measured ones.", "The gradients are those of the magnetic state, whose order, uneven filling of the orbitals or slight distortion can give a site a gradient or an asymmetry that the structure's symmetry forbids.", "The gradient at Ru depends on how its open d shell is filled, which spin–orbit coupling, left out here, can change. In our tests on four salts of Fe with nearly degenerate d orbitals, the splittings were mostly 1.6 to 3 times too large.", "The remaining notes are on the crystal's structure and ground state.", "Nearly all the compounds of Fr from which the hull is built are copies of like elements' compounds, so a missing competing phase is likelier than usual.", "Without a U, r²SCAN can turn an insulating oxide or halide with moments into a metal.", "The magnetic orders were compared without spin–orbit coupling, which is strong on Ru, and can change which is lowest.", "r²SCAN can give a metal moments that are too large, or that the real one lacks, and can choose the wrong order."], "caution": "The crystal's structure or ground state is in some doubt; see the notes after the results.", "values": {"sites": {"Ru": {"isomer_shift_mm_per_s": 0.6, "quadrupole_coupling_mm_per_s": 0.49, "Vzz_1e21_V_per_m2": 6.38, "asymmetry": 0.0, "Vzz_axis": "at 52° to its shortest bond (to O)", "contact_hyperfine_field_T": null}}}, "structure": {"cell": {"a": 6.49, "c": 23.836}, "sites": [["Fr", "3a", 0, 0, 0], ["Fr", "6c", 0, 0, 0.2038], ["Ru", "6c", 0, 0, 0.408], ["O", "6c", 0, 0, 0.335], ["O", "18h", 0.1465, 0.8535, 0.567]], "relaxed_in": "r²SCAN", "starting_structure": "a guess, made by putting other elements into another crystal's structure, with its cell estimated from like compounds, by learned potentials and a fit to DFT's volumes"}, "ground_state": {"method": "r²SCAN", "program": "dft", "energy_above_hull_meV_per_atom": 0, "magnetic_order": "ferromagnetic", "kind_of_order_is_decided_in_this_method": false}, "notes_on_the_results": {"notes": ["At Ru the calculation gives a contact hyperfine field of −24.1 T, counted as positive along the crystal's net spin moment.", "By Löwdin's projections, Ru's d orbitals hold 5.94 electrons, and dxy + dx²−y² − (dxz + dyz)/2 − dz² is +0.15, with z along the axis of Vzz. These counts move charge from anions to cations, so they compare only between sites with like neighbours, and to about 0.03 electron. A positive imbalance makes Vzz more positive, but uneven p orbitals, which aren't counted, often outweigh it.", "The remaining notes are on the crystal's structure and ground state.", "The magnetic order is undecided, since the lowest states are too close to rank with confidence.", "A distortion to a lower symmetry strains the crystal by up to 0.3% and shifts atoms by up to 0.06 Å, which is averaged out in the structure that is given."]}, "run_times": {"this_property": ["r²SCAN single point with electric field gradients, 2 runs (13 atoms, spin-polarised): 60 s (320 k-points) and 3.4 min (700 k-points) on 16 vCPUs (Intel Xeon).", "r²SCAN single point (13 atoms, 320 k-points, spin-polarised): 93 s on 16 vCPUs (Intel Xeon).", "Together these used 95 vCPU-minutes."]}}